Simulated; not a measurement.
{"formula": "La2NS", "space_group": "C2/m", "property": "band gap", "method": {"name": "HSE06, without phonons or spin–orbit coupling", "program": "dft", "known_error": "In our tests HSE06 closed several narrow gaps, of up to 0.3 eV, and an optical one of 0.75 eV. A zero can also be false where the real crystal has a lower symmetry."}, "notes": ["The calculation keeps the crystal's symmetry, so it could miss a gap that needs orbitals or charges to order, or atoms to pair."], "caution": "The crystal's structure or ground state is in some doubt; see the notes after the results.", "values": {"band_gap_eV": 0.0}, "structure": {"cell": {"a": 12.257, "b": 5.705, "c": 5.717, "beta": 116.82}, "sites": [["La", "4i", 0.1015, 0, 0.3402], ["La", "4i", 0.3515, 0, 0.0992], ["N", "4i", 0.1255, 0, 0.9004], ["S", "4i", 0.3748, 0, 0.6226]], "relaxed_in": "r²SCAN", "starting_structure": "a calculated one from the Alexandria database"}, "ground_state": {"method": "r²SCAN", "program": "dft", "energy_above_hull_meV_per_atom": 81, "band_gap_eV": 0.0, "magnetic_order": "none"}, "notes_on_the_results": {"notes": ["The remaining notes are on the crystal's structure and ground state.", "The crystal's relaxation began in space group P2/c with 16 atoms in the primitive cell, and ended within 0.03 Å of the higher symmetry of space group C2/m.", "Another structure of this formula, one from Alexandria in space group R-3m, lies 76 meV per atom below the crystal."]}, "run_times": {"this_property": ["HSE06 single point with band energies (8 atoms, 100 k-points, bands at 8 k-points): 12 s on 16 vCPUs (AMD EPYC)."]}}